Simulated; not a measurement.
{"formula": "CuSO4·5H2O", "space_group": "P-1", "property": "relaxed structure and ground state", "method": {"name": "PBE", "program": "VASP 6.6.1", "in_general": "The crystal is relaxed with density functional theory in VASP, a plane-wave PAW code, using PBE, a GGA functional, with spin. DFT starts from a learned potential's guess (PET-MAD or PET-OMat) where that lies near the starting structure, and from the starting structure too where the guess goes far. A few collinear magnetic orders are tried wherever a moment survives, and the relaxation keeps the starting symmetry unless such an order lowers it. All this is at 0 K, for perfectly ordered crystals, without zero-point energy, spin–orbit coupling, a Hubbard U or long-range dispersion forces. VASP gives the energies, forces and stresses, and our own optimiser moves the atoms and the cell, with the stress corrected for the finite cutoff."}, "values": {"volume_Å3_per_atom": 9.23, "density_g_per_cm3": 2.14, "formation_energy_eV_per_atom": -1.04, "band_gap_eV": 0.99, "least_direct_gap_eV": 1.02, "magnetic_order": "ferromagnetic", "net_spin_moment_μB_per_formula_unit": 1.0, "largest_atomic_spin_moment_μB": 0.69}, "structure": {"cell": {"a": 5.992, "b": 6.065, "c": 11.342, "alpha": 78.85, "beta": 81.97, "gamma": 74.3}, "sites": [["Cu", "1a", 0, 0, 0], ["Cu", "1g", 0, 0.5, 0.5], ["H", "2i", 0.0325, 0.2365, 0.6992], ["H", "2i", 0.1344, 0.293, 0.0947], ["H", "2i", 0.1454, 0.6573, 0.8781], ["H", "2i", 0.254, 0.7744, 0.5025], ["H", "2i", 0.2467, 0.6184, 0.6342], ["H", "2i", 0.3413, 0.8615, 0.3113], ["H", "2i", 0.2941, 0.1905, 0.6297], ["H", "2i", 0.37, 0.0698, 0.368], ["H", "2i", 0.318, 0.2009, 0.8711], ["H", "2i", 0.413, 0.9173, 0.8817], ["S", "2i", 0.3987, 0.4762, 0.2213], ["O", "2i", 0.0092, 0.7295, 0.9316], ["O", "2i", 0.1546, 0.6944, 0.5653], ["O", "2i", 0.1238, 0.2253, 0.6199], ["O", "2i", 0.2354, 0.7114, 0.1985], ["O", "2i", 0.2739, 0.0513, 0.8896], ["O", "2i", 0.3481, 0.3608, 0.347], ["O", "2i", 0.3812, 0.3289, 0.1324], ["O", "2i", 0.4067, 0.8967, 0.3783], ["O", "2i", 0.3551, 0.4946, 0.7931]], "relaxed_in": "PBE", "starting_structure": "a calculated one from the Materials Project", "before_relaxation": {"space_group": "P-1", "cell": {"a": 5.971, "b": 6.057, "c": 10.837, "alpha": 77.61, "beta": 82.36, "gamma": 72.98}, "sites": [["Cu", "1a", 0, 0, 0], ["Cu", "1g", 0, 0.5, 0.5], ["H", "2i", 0.0646, 0.2029, 0.7028], ["H", "2i", 0.1204, 0.3038, 0.0991], ["H", "2i", 0.1644, 0.6391, 0.8808], ["H", "2i", 0.2358, 0.7827, 0.5094], ["H", "2i", 0.2543, 0.6005, 0.6419], ["H", "2i", 0.3062, 0.9056, 0.3048], ["H", "2i", 0.3226, 0.1673, 0.6273], ["H", "2i", 0.3368, 0.1042, 0.3695], ["H", "2i", 0.3431, 0.1832, 0.8766], ["H", "2i", 0.4307, 0.8949, 0.8927], ["S", "2i", 0.3771, 0.5081, 0.215], ["O", "2i", 0.0192, 0.7419, 0.9169], ["O", "2i", 0.1484, 0.6884, 0.5745], ["O", "2i", 0.1497, 0.2063, 0.6179], ["O", "2i", 0.2046, 0.7436, 0.1898], ["O", "2i", 0.2965, 0.0344, 0.9039], ["O", "2i", 0.3361, 0.3913, 0.3482], ["O", "2i", 0.3619, 0.3593, 0.1246], ["O", "2i", 0.3739, 0.93, 0.3772], ["O", "2i", 0.3785, 0.4588, 0.8023]]}}, "measured": ["Measured at an unlisted temperature: a = 5.986 Å, b = 6.141 Å, c = 10.736 Å, α = 77.33°, β = 82.27° and γ = 72.57° (Bacon and Titterton, Zeitschrift für Kristallographie, 1975; COD 9008253). The relaxed volume is 5.8% larger. In the measured cell, the relaxed fractional coordinates put the farthest atom 0.31 Å from its measured place."], "notes_on_the_results": {"notes": ["Relaxed CuSO₄·5H₂O: space group P-1, 42 atoms in the primitive cell, 9.23 Å³ per atom, 2.14 g/cm³", "Neighbours: Cu1 has 4 O (2 at 1.93 and 2 at 1.98 Å) [CuO₄ square]. Cu2 has 6 O (4 at 1.98 and 2 at 2.58 Å). H1, H5, H6 and H9 have 1 O at 0.98 to 0.99 Å, and face 1 O at 1.84 to 1.96 Å (O–H···O 155 to 166°). H2, H3, H4, H7, H8 and H10 have 1 O at 1.00 Å, and face 1 O at 1.67 to 1.72 Å (O–H···O 168 to 177°). S has 4 O (2 at 1.49, 1 at 1.50 and 1 at 1.52 Å). O1, O2, O3 and O5 have 2 H at 0.99 to 1.00 Å (108 to 111° apart) and 1 Cu at 1.93 to 1.98 Å. O4, O7 and O9 have 1 S at 1.49 to 1.52 Å. O6 has 1 S at 1.49 Å and 1 Cu at 2.58 Å (S–O–Cu 128°). O8 has 2 H at 0.98 and 1.00 Å (106° apart).", "The strongest bonds, judged by their lengths, form separate CuO₄H₈, SO₄ and H₂O groups, and the shortest contact between those is H–O at 1.67 Å. Between atoms other than H it is Cu–O at 2.58 Å.", "DFT ends in this structure both from the starting structure and from a learned potential's guess.", "Formation energy: −1.040 eV per atom, from fcc Cu (space group Fm-3m), H₂ molecules, orthorhombic S₈ (space group Fddd) and O₂ molecules.", "Magnetism: undecided, since a doubled cell would be over our limit of 80 atoms, and so spins that are one cell apart couldn't be opposed, as in Cu–Cu pairs at 5.99 Å and Cu–Cu pairs at 6.07 Å. The results here are for the lowest order that was found without doubling the cell, which is ferromagnetic, with a net moment of 1.00 μB per formula unit (μ₀M = 0.060 T). There too, the lowest states are too close to rank with confidence. The moments within atomic spheres, whose radii are about 0.4 of each atom's shortest bond and so grow with it, are Cu1 0.69, Cu2 0.68, O1 0.03, O2 0.03, O3 0.03, O5 0.03 μB.", "This is the lowest state found from three collinear starts. On the structure relaxed from parallel spins, rougher runs with fewer k-points give the states these energies in meV per Cu, by the share of Cu1–Cu2 pairs that are opposed: parallel, 0; all at 5.89 Å, +0.1; no moments, +339. With each relaxed and with the full k-points, the best other state lies 0.1 meV per Cu higher. In the list, the state at +339 is a metal.", "Band gap (PBE): 0.99 eV, from the top of the valence bands at Γ in the majority spin to the bottom of the conduction bands at the zone-boundary point k = (0.5, 0, 0) in the other. The least direct gap within one spin is 1.02 eV, at the zone-boundary point k = (0.5, 0, 0). Here k is in the reciprocal axes of the conventional cell."]}, "run_times": {"this_calculation": ["The learned potential PET-MAD, first guess at the structure, which DFT may not use (42 atoms): 33 s on 4 vCPUs (AMD EPYC).", "VASP, PBE single point, 6 runs (42 atoms): from 98 s (18 k-points, spin-polarised, light settings) to 9.1 min (64 k-points, spin-polarised) on 32 vCPUs (AMD EPYC), summing to 21 min.", "The learned potential PET-OMat, finite-difference Hessian to precondition DFT's relaxation, 5 runs (42 atoms): 18 to 24 s each on 4 vCPUs (Intel Xeon), summing to 1.8 min.", "VASP, PBE relaxation, 5 runs (42 atoms, spin-polarised): from 14 min (30 k-points, 3 steps) to 48 min (32 k-points, 11 steps) on 32 vCPUs (AMD EPYC), summing to 2.0 h.", "VASP, PBE single point with band energies (42 atoms, 60 k-points, bands at 299 k-points, spin-polarised): 32 min on 32 vCPUs (AMD EPYC).", "Together these used 92 vCPU-hours."]}}